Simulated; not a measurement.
{"formula": "BaMnS3", "space_group": "C2/c", "property": "band gap", "method": {"name": "HSE06, without phonons or spin–orbit coupling", "program": "dft", "known_error": "In our tests on 44 magnetic insulators of 3d metals, HSE06 missed the measured gap, mostly an edge of absorption, by 0.7 eV on average, and was usually too wide."}, "notes": ["Whether the gap is direct is judged in the zone of the magnetic cell, which is twice as large as the crystal's primitive cell and folds its bands.", "HSE06 can hold up moments and open a false gap in a compound that is really a metal, as many with one d electron or a mixed valence are.", "The remaining notes are on the crystal's structure and ground state.", "r²SCAN can choose the wrong magnetic order, or give one to a crystal that really has none."], "structure": {"cell": {"a": 6.718, "b": 11.58, "c": 5.799, "beta": 95.71}, "sites": [["Ba", "4e", 0, 0.3317, 0.25], ["Mn", "4a", 0, 0, 0], ["S", "4e", 0, 0.8402, 0.25], ["S", "8f", 0.2393, 0.0787, 0.2778]], "relaxed_in": "r²SCAN", "starting_structure": "a calculated one from the Open Quantum Materials Database"}, "values": {"band_gap_eV": 0.85, "gap_type": "direct", "least_direct_gap_eV": 0.85}, "ground_state": {"method": "r²SCAN", "program": "dft", "energy_above_hull_meV_per_atom": 0, "band_gap_eV": 0.49, "magnetic_order": "antiferromagnetic"}, "run_times": {"this_property": ["HSE06 single point with band energies, 2 runs (20 atoms, 18 k-points, bands at 7 k-points, spin-polarised): 35 to 41 s each on 16 vCPUs (AMD EPYC).", "PBEsol+U single point, 6 runs (20 atoms, 6 k-points, spin-polarised): 8 to 11 s each on 4 vCPUs (AMD EPYC), summing to 57 s.", "PBEsol+U search for the lowest filling of the orbitals (20 atoms, 6 k-points, spin-polarised, light settings): 9 s on 4 vCPUs (AMD EPYC).", "Together these used 25 vCPU-minutes."]}}